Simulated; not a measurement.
{"material": "amorphous SiO₂/largely crystalline HfO₂ with an oxide layer of 50% Ba and 50% W", "family": "dipole layers between amorphous silica and largely crystalline hafnia", "design": {"dopant": "Ba", "codopant": "W", "share": 50}, "added_cations_1e14_per_cm2": {"Ba": 3.63, "W": 3.63}, "method": "Learned potentials made this structure. NEP89 quenched the two films, and PET-MAD relaxed them, and then, with every mass set to 25 u, melted the middle of the stack at 5000 K, held it at 3200 K for 4.5 ps, cooled it to 1400 K in 9 ps and then to 100 K, and relaxed it. r²SCAN at 500 eV (PAW, Γ point, dipole correction) then relaxed it for up to 12 steps, towards 0.12 eV/Å. Atoms tagged 0 stayed where the potentials put them, and those tagged 2 moved as one body. The undoped stacks' and crystalline oxides' values were calculated beforehand in the DFT code, with the same PAW files. A threshold shift is the vacuum step of a blank, which is the same stack with a layer of HfO₂, less this stack's.", "check_against_measurements": "This method missed its check: for six elements, differences between mean shifts were 0.32 V off, where 0.25 was allowed and predicting no change gives 0.44. That supports a large change's direction, and not its size. The other quantities are unchecked. No measured shift was compared for Ba. No measured shift was compared for W.", "limits": "There is no silicon channel, gate metal or fixed charge, and the layer was put at the interface by hand. The potentials have no explicit long-range electrostatics. PET-MAD's energies favour large dipoles more than r²SCAN's do, so it probably exaggerates differences between layers. The slab's free faces can set its gap. The melt's height is fixed by an assumed volume for each oxide, which the added thickness mostly repeats.", "note": "This is one small glass. Its step scatters from glass to glass by 0.6 to 1.2 V, depending on the layer, so only the mean of many is a prediction. A state's shares are as the DFT code divides it among the atoms, and another division would give other shares.", "zero_of_the_shifts": "The blank only adds HfO₂ to HfO₂, which should shift nothing, yet its vacuum step lies 0.26 ± 0.05 V from that of the stack with no layer, for an unknown cause. So the zero of these shifts is unsure by about that much, and those from the blank were mostly more negative than the measured ones.", "threshold_shift_of_all_cells_V": {"mean": -0.804, "standard_error": 0.086, "cells": 128, "mean_from_the_stack_with_no_layer": -0.54}, "r2SCAN": {"vacuum_step_hafnia_less_silica_eV": 0.049, "slab_gap_eV": 2.509, "highest_filled_state_shares": {"Si": 0.0, "O": 0.96, "Hf": 0.04, "W": 0.0, "Ba": 0.0}, "lowest_empty_state_shares": {"Si": 0.02, "O": 0.4, "Hf": 0.01, "W": 0.58, "Ba": 0.0}, "threshold_shift_V": -1.296, "largest_force_left_eV_per_angstrom": 0.13, "dopants": {"Ba": {"effective_coordination_number": 5.55, "oxygen_bond_angstrom": 2.727, "share_of_its_oxygens_on_Si": 0.45, "share_of_its_oxygens_on_Hf": 0.4}, "W": {"effective_coordination_number": 4.56, "oxygen_bond_angstrom": 1.847, "share_of_its_oxygens_on_Si": 0.25, "share_of_its_oxygens_on_Hf": 0.45}}, "Si_O_Si_bridges": 44, "oxygens_on_one_Si": 8, "O_O_bonds": 0}, "structure_from_the_learned_potentials": {"cell_angstrom": [10.5, 10.5, 30.0], "elements": "Si O O O O O O Si O Si O O Si O Si Si O O O O O O O Si O Si Si Si O Si O O Si O Si O O O Si Si O O O O O O Si Si O O O O O O Si Si O O O O O Si Si O O O O Si O Si O Si Hf O O Hf O O Hf Hf Hf O O Hf O O Hf O O O O O O Hf Hf O O Hf O O O O O O O O Hf O O Hf O O Hf Hf O O Hf O O O O O O Hf O Hf O O O Hf O O O Hf Hf Hf Hf O O O O O Hf Hf W O Ba O O O O O O W O O O O Ba W O Ba O O O W O Ba", "tags": "111010101010111010011001010101100011111010010110000111001101001101000001211112221112221121212212111211121112221221221211222121111212212121212222111111111111111111111111", "positions_angstrom": [[6.96, 3.721, 13.263], [2.376, 10.215, 11.23], [0.522, 10.351, 14.887], [4.388, 4.452, 6.012], [0.575, 8.848, 12.526], [7.135, 4.186, 5.944], [1.204, 4.27, 12.122], [8.097, 5.47, 6.32], [6.175, 2.947, 12.029], [2.338, 1.19, 5.756], [6.355, 1.499, 9.728], [5.652, 2.505, 7.389], [5.89, 7.509, 9.533], [7.029, 6.395, 9.868], [8.878, 3.803, 11.04], [0.326, 8.301, 8.381], [9.147, 8.658, 14.397], [5.387, 7.601, 7.989], [7.51, 8.94, 6.923], [4.72, 0.704, 11.555], [2.484, 7.521, 11.76], [2.685, 3.723, 7.724], [7.8, 0.941, 7.513], [1.143, 4.355, 10.477], [9.202, 10.196, 5.367], [6.1, 1.505, 11.323], [0.176, 9.542, 5.698], [1.62, 8.797, 11.271], [9.549, 5.746, 5.619], [3.247, 1.028, 10.976], [8.525, 7.961, 11.723], [5.148, 8.707, 5.727], [6.307, 1.23, 8.161], [0.181, 9.492, 7.313], [10.199, 9.656, 13.682], [3.003, 2.244, 19.113], [9.332, 8.083, 9.066], [4.581, 7.115, 10.41], [7.35, 5.094, 9.004], [5.132, 10.328, 5.984], [9.271, 2.246, 11.13], [1.743, 5.409, 5.784], [5.978, 4.854, 8.225], [3.852, 5.308, 12.281], [0.517, 6.892, 7.591], [3.324, 1.548, 9.441], [3.344, 6.299, 11.121], [0.481, 6.482, 6.017], [0.49, 7.967, 5.231], [2.345, 2.781, 5.298], [3.814, 0.568, 5.438], [6.764, 8.822, 9.98], [1.268, 8.546, 9.686], [10.056, 4.772, 10.448], [2.765, 4.144, 6.154], [6.256, 7.944, 6.659], [7.704, 3.87, 9.953], [2.314, 5.45, 10.129], [8.501, 5.274, 7.895], [8.353, 4.325, 12.501], [6.557, 0.323, 5.321], [7.849, 10.387, 6.252], [8.834, 0.757, 11.563], [2.646, 2.235, 11.839], [1.267, 0.123, 5.126], [1.222, 3.0, 9.566], [5.297, 0.058, 7.609], [2.272, 2.344, 8.469], [1.971, 1.234, 7.339], [5.749, 4.013, 6.835], [7.004, 6.656, 6.04], [8.448, 8.664, 10.304], [10.031, 2.218, 24.438], [1.724, 7.309, 19.012], [5.261, 3.875, 20.446], [6.164, 5.644, 20.642], [1.463, 7.079, 16.451], [3.633, 3.967, 24.865], [2.19, 7.466, 23.343], [4.781, 5.715, 24.431], [9.19, 5.815, 20.369], [1.764, 3.314, 16.759], [4.585, 6.573, 20.152], [10.029, 5.717, 24.447], [6.031, 5.716, 22.846], [6.073, 0.465, 24.813], [8.84, 2.254, 20.799], [1.431, 2.351, 14.286], [8.881, 7.468, 24.874], [4.123, 3.219, 13.834], [8.884, 0.474, 24.873], [2.503, 9.741, 16.366], [8.882, 3.966, 24.869], [4.78, 9.213, 24.437], [8.44, 9.167, 20.668], [0.78, 9.211, 22.862], [0.07, 2.586, 20.058], [1.678, 1.096, 15.964], [3.687, 1.68, 16.076], [0.824, 3.969, 24.811], [2.233, 7.404, 21.344], [2.901, 5.007, 18.343], [7.882, 2.146, 19.109], [3.308, 9.214, 23.049], [10.448, 5.212, 19.009], [0.479, 1.013, 17.504], [3.673, 3.367, 17.455], [8.56, 2.218, 23.049], [0.824, 0.467, 24.812], [7.446, 7.468, 23.34], [7.198, 0.825, 16.663], [3.633, 7.465, 24.864], [10.032, 9.217, 24.449], [2.798, 5.816, 20.189], [8.559, 9.22, 23.062], [3.305, 5.716, 23.048], [6.439, 0.774, 18.998], [0.787, 2.216, 22.856], [8.136, 4.116, 21.242], [5.124, 0.925, 20.386], [0.779, 5.72, 22.86], [3.312, 2.214, 23.055], [6.074, 3.972, 24.812], [4.012, 2.448, 20.905], [3.633, 0.464, 24.868], [1.212, 8.891, 20.541], [7.764, 0.518, 21.245], [2.091, 0.399, 21.145], [9.953, 7.728, 20.5], [7.447, 0.468, 23.345], [10.124, 10.268, 20.118], [8.558, 5.719, 23.059], [6.073, 7.462, 24.808], [0.94, 5.19, 17.255], [7.444, 3.969, 23.34], [1.255, 1.182, 19.41], [4.78, 2.216, 24.444], [7.615, 5.685, 19.212], [6.034, 2.222, 22.861], [4.495, 7.099, 14.44], [0.823, 7.468, 24.821], [6.034, 9.212, 22.855], [2.195, 3.965, 23.339], [2.196, 0.464, 23.341], [2.442, 3.388, 13.301], [5.406, 10.333, 14.773], [10.208, 6.236, 13.7], [2.423, 5.034, 14.341], [5.488, 2.352, 17.676], [7.257, 0.605, 12.006], [9.947, 5.109, 16.045], [5.056, 10.195, 17.631], [9.607, 0.437, 12.91], [2.463, 8.278, 17.475], [2.584, 4.042, 21.209], [4.566, 4.73, 16.009], [7.515, 9.523, 18.992], [9.046, 10.216, 10.365], [9.21, 9.662, 16.895], [4.37, 5.38, 14.324], [1.994, 9.688, 18.839], [6.519, 8.564, 13.164], [7.254, 2.928, 14.579], [7.518, 7.311, 21.219], [4.057, 7.703, 17.492], [5.397, 0.747, 16.272], [6.13, 5.112, 13.651], [7.866, 3.708, 16.942]]}, "structure_after_r2SCAN": {"cell_angstrom": [10.5, 10.5, 30.0], "elements": "Si O O O O O O Si O Si O O Si O Si Si O O O O O O O Si O Si Si Si O Si O O Si O Si O O O Si Si O O O O O O Si Si O O O O O O Si Si O O O O O Si Si O O O O Si O Si O Si Hf O O Hf O O Hf Hf Hf O O Hf O O Hf O O O O O O Hf Hf O O Hf O O O O O O O O Hf O O Hf O O Hf Hf O O Hf O O O O O O Hf O Hf O O O Hf O O O Hf Hf Hf Hf O O O O O Hf Hf W O Ba O O O O O O W O O O O Ba W O Ba O O O W O Ba", "tags": "111010101010111010011001010101100011111010010110000111001101001101000001211112221112221121212212111211121112221221221211222121111212212121212222111111111111111111111111", "positions_angstrom": [[7.039, 3.693, 13.265], [2.642, 10.119, 11.066], [1.088, 10.533, 14.714], [4.388, 4.452, 6.012], [0.75, 9.007, 12.422], [7.135, 4.186, 5.944], [1.332, 4.293, 12.047], [8.097, 5.47, 6.32], [6.331, 2.87, 12.045], [2.338, 1.19, 5.756], [6.441, 1.519, 9.713], [5.652, 2.505, 7.389], [5.919, 7.57, 9.532], [7.022, 6.426, 9.86], [8.947, 3.787, 11.056], [0.326, 8.301, 8.381], [9.61, 8.834, 14.46], [5.387, 7.601, 7.989], [7.51, 8.94, 6.923], [4.853, 0.695, 11.522], [2.437, 7.417, 11.693], [2.685, 3.723, 7.724], [7.8, 0.941, 7.513], [1.181, 4.376, 10.418], [9.202, 10.196, 5.367], [6.25, 1.445, 11.315], [0.176, 9.542, 5.698], [1.754, 8.797, 11.175], [9.549, 5.746, 5.619], [3.393, 1.014, 10.926], [8.61, 7.95, 11.734], [5.148, 8.707, 5.727], [6.307, 1.23, 8.161], [0.181, 9.492, 7.313], [10.576, 9.859, 13.668], [3.822, 2.352, 18.987], [9.352, 8.052, 9.069], [4.564, 7.205, 10.345], [7.349, 5.114, 9.019], [5.132, 10.328, 5.984], [9.359, 2.233, 10.998], [1.743, 5.409, 5.784], [5.978, 4.854, 8.225], [3.966, 5.258, 12.077], [0.517, 6.892, 7.591], [3.391, 1.608, 9.414], [3.383, 6.287, 10.992], [0.481, 6.482, 6.017], [0.49, 7.967, 5.231], [2.345, 2.781, 5.298], [3.814, 0.568, 5.438], [6.847, 8.859, 9.948], [1.325, 8.543, 9.623], [10.097, 4.787, 10.453], [2.765, 4.144, 6.154], [6.256, 7.944, 6.659], [7.722, 3.95, 10.034], [2.348, 5.446, 9.994], [8.501, 5.274, 7.895], [8.523, 4.14, 12.605], [6.557, 0.323, 5.321], [7.849, 10.387, 6.252], [9.011, 0.755, 11.535], [2.743, 2.152, 11.853], [1.267, 0.123, 5.126], [1.223, 2.985, 9.558], [5.297, 0.058, 7.609], [2.272, 2.344, 8.469], [1.971, 1.234, 7.339], [5.749, 4.013, 6.835], [7.004, 6.656, 6.04], [8.51, 8.662, 10.322], [10.995, 2.274, 24.318], [2.605, 7.462, 18.89], [6.187, 3.886, 20.359], [7.019, 5.679, 20.543], [2.21, 7.215, 16.367], [4.597, 4.023, 24.744], [3.154, 7.522, 23.222], [5.745, 5.771, 24.31], [10.019, 5.916, 20.269], [2.42, 3.428, 16.634], [5.438, 6.549, 19.966], [10.993, 5.773, 24.326], [6.995, 5.772, 22.725], [7.037, 0.521, 24.692], [9.599, 2.324, 20.635], [1.671, 2.54, 14.298], [9.845, 7.525, 24.753], [4.325, 3.332, 13.7], [9.848, 0.53, 24.752], [3.148, 9.851, 16.161], [9.846, 4.022, 24.748], [5.744, 9.269, 24.316], [9.311, 9.239, 20.547], [1.744, 9.267, 22.741], [0.858, 2.634, 19.969], [2.381, 1.238, 15.82], [4.372, 1.859, 15.914], [1.788, 4.025, 24.69], [3.165, 7.486, 21.216], [3.597, 5.114, 18.209], [8.644, 2.172, 18.944], [4.272, 9.27, 22.928], [11.218, 5.327, 18.846], [1.314, 1.107, 17.418], [4.347, 3.471, 17.322], [9.524, 2.275, 22.928], [1.788, 0.524, 24.691], [8.41, 7.524, 23.219], [8.101, 1.097, 16.416], [4.597, 7.522, 24.743], [10.996, 9.273, 24.328], [3.623, 5.891, 20.057], [9.523, 9.276, 22.941], [4.269, 5.772, 22.927], [7.198, 0.792, 18.657], [1.751, 2.272, 22.735], [8.974, 4.2, 21.104], [5.986, 0.991, 20.12], [1.743, 5.776, 22.739], [4.276, 2.271, 22.934], [7.038, 4.028, 24.691], [4.9, 2.492, 20.774], [4.597, 0.52, 24.747], [2.118, 8.955, 20.404], [8.711, 0.56, 21.163], [2.994, 0.479, 21.013], [10.841, 7.792, 20.404], [8.411, 0.525, 23.224], [11.0, 10.283, 19.912], [9.522, 5.775, 22.938], [7.037, 7.518, 24.687], [1.668, 5.316, 17.08], [8.408, 4.025, 23.219], [2.1, 1.268, 19.326], [5.744, 2.272, 24.323], [8.439, 5.753, 19.083], [6.998, 2.278, 22.74], [4.712, 7.238, 14.099], [1.787, 7.524, 24.7], [6.998, 9.268, 22.734], [3.159, 4.021, 23.218], [3.16, 0.521, 23.22], [2.642, 3.474, 13.189], [6.12, 10.83, 14.41], [10.648, 6.42, 13.622], [2.642, 5.171, 14.201], [6.268, 2.736, 17.397], [7.438, 0.554, 11.945], [10.601, 5.28, 15.934], [5.934, 10.602, 17.165], [9.8, 0.562, 12.909], [3.27, 8.434, 17.317], [3.509, 4.102, 21.073], [4.867, 4.982, 15.793], [8.317, 9.609, 18.881], [9.227, 10.168, 10.379], [10.071, 9.758, 16.927], [4.565, 5.514, 14.122], [2.899, 9.82, 18.696], [6.965, 8.634, 13.508], [7.105, 2.941, 14.679], [8.427, 7.363, 21.079], [4.889, 7.916, 17.21], [6.331, 1.3, 15.857], [6.318, 5.153, 13.457], [8.631, 3.921, 17.0]]}, "run_times": ["melt and quench of 2 cells with the learned potential PET-MAD, 64 runs (168 atoms): 2,217 to 6,016 s each on 4 vCPUs (AMD EPYC, Intel Xeon).", "r²SCAN relaxation, 128 runs (168 atoms): 144 to 1,282 s each on 16 vCPUs (AMD EPYC, Intel Xeon).", "HSE06 single point, 4 runs (168 atoms): 447 to 1,241 s each on 16 vCPUs (AMD EPYC, Intel Xeon)."]}